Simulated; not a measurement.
{"formula": "GaPSe2S2", "space_group": "P222", "property": "Raman spectrum", "method": {"name": "harmonic modes at Γ, from force constants by displacements in r²SCAN+rVV10, and Born charges and Raman tensors by perturbation theory in r²SCAN, with Placzek's formula for a powder's areas at 532 nm and 300 K, off resonance", "program": "The DFT code, with our own scripts for the modes, their symmetries and their areas", "known_error": "In our tests on 40 insulators, half of 110 measured Raman lines were met within 1.4%, and nine in ten within 7%; the line of largest area was the one that is measured strongest in 8 of 10 crystals (whose spectra we took from memory), and no efficiency was set against a measured one."}, "notes": ["Strongest means of largest area. Widths aren't calculated, and a narrow line may stand taller.", "Only a few kinds of bond are examined in naming a mode's motion, so it may also stretch others.", "Stability away from Γ wasn't calculated.", "The remaining notes are on the crystal's structure and ground state.", "The gap in r²SCAN+rVV10 is typically 20 to 30% too narrow, by our tests."], "caution": "Some of these results are doubtful; see the notes after them.", "values": {"lines_allowed_by_symmetry": 33, "strongest_line_cm-1": 239, "strongest_line_percent_of_area": 27, "strongest_line_efficiency_1e-9_per_cm_per_sr": 1100, "total_efficiency_1e-9_per_cm_per_sr": 4200, "lines": [{"frequency_cm-1": 31, "symmetry": "B3", "area_percent_of_strongest": null, "kinetic_energy_and_motion": "S 60%, Ga 19%, Se 15%"}, {"frequency_cm-1": 40, "symmetry": "B2", "area_percent_of_strongest": null, "kinetic_energy_and_motion": "Ga 34%, S 29%, Se 28%"}, {"frequency_cm-1": 48, "symmetry": "B1", "area_percent_of_strongest": null, "kinetic_energy_and_motion": "Ga 33%, S 33%, Se 24%"}, {"frequency_cm-1": 61, "symmetry": "B2", "area_percent_of_strongest": "<1", "kinetic_energy_and_motion": "Se 94%"}, {"frequency_cm-1": 66, "symmetry": "B3", "area_percent_of_strongest": 3, "kinetic_energy_and_motion": "Se 50%, S 25%, Ga 24%"}, {"frequency_cm-1": 76, "symmetry": "B1", "area_percent_of_strongest": 3, "kinetic_energy_and_motion": "Se 66%, Ga 23%"}, {"frequency_cm-1": 85, "symmetry": "B3", "area_percent_of_strongest": 3, "kinetic_energy_and_motion": "S 44%, Se 35%"}, {"frequency_cm-1": 91, "symmetry": "A", "area_percent_of_strongest": 59, "kinetic_energy_and_motion": "Se 100%"}, {"frequency_cm-1": 106, "symmetry": "B1", "area_percent_of_strongest": "<1", "kinetic_energy_and_motion": "S 40%, Ga 40%"}, {"frequency_cm-1": 113, "symmetry": "B2", "area_percent_of_strongest": 17, "kinetic_energy_and_motion": "S 50%, Ga 35%"}, {"frequency_cm-1": 115, "symmetry": "B3", "area_percent_of_strongest": 31, "kinetic_energy_and_motion": "Se 82%"}, {"frequency_cm-1": 127, "symmetry": "B1", "area_percent_of_strongest": 7, "kinetic_energy_and_motion": "Se 74%"}, {"frequency_cm-1": 135, "symmetry": "A", "area_percent_of_strongest": 40, "kinetic_energy_and_motion": "S 100%"}, {"frequency_cm-1": 192, "symmetry": "B2", "area_percent_of_strongest": 3, "kinetic_energy_and_motion": "Se 76%, Ga 20%"}, {"frequency_cm-1": 194, "symmetry": "A", "area_percent_of_strongest": 4, "kinetic_energy_and_motion": "Se 100%"}, {"frequency_cm-1": 197, "symmetry": "B2", "area_percent_of_strongest": "<1", "kinetic_energy_and_motion": "S 77%, P 19%"}, {"frequency_cm-1": 205, "symmetry": "B1", "area_percent_of_strongest": "<1", "kinetic_energy_and_motion": "S 75%, P 21%"}, {"frequency_cm-1": 221, "symmetry": "B1", "area_percent_of_strongest": 2, "kinetic_energy_and_motion": "Se 53%, Ga 44%"}, {"frequency_cm-1": 231, "symmetry": "B3", "area_percent_of_strongest": "<1", "kinetic_energy_and_motion": "Se 49%, Ga 48%"}, {"frequency_cm-1": 239, "symmetry": "A", "area_percent_of_strongest": 100, "kinetic_energy_and_motion": "Se 100%"}, {"frequency_cm-1": 264, "symmetry": "B2", "area_percent_of_strongest": "<1", "kinetic_energy_and_motion": "Ga 56%, Se 37%"}, {"frequency_cm-1": 287, "symmetry": "B3", "area_percent_of_strongest": 3, "kinetic_energy_and_motion": "Ga 50%, S 44%"}, {"frequency_cm-1": 326, "symmetry": "B1", "area_percent_of_strongest": 2, "kinetic_energy_and_motion": "S 81%, Ga 17%"}, {"frequency_cm-1": 334, "symmetry": "B2", "area_percent_of_strongest": 6, "kinetic_energy_and_motion": "S 79%, Ga 20%"}, {"frequency_cm-1": 342, "symmetry": "A", "area_percent_of_strongest": 13, "kinetic_energy_and_motion": "S 100%"}, {"frequency_cm-1": 379, "symmetry": "B3", "area_percent_of_strongest": 5, "kinetic_energy_and_motion": "S 68%, P 20%"}, {"frequency_cm-1": 416, "symmetry": "B1", "area_percent_of_strongest": "<1", "kinetic_energy_and_motion": "P 77%, Se 21%"}, {"frequency_cm-1": 417, "symmetry": "A", "area_percent_of_strongest": 66, "kinetic_energy_and_motion": "S 100%"}, {"frequency_cm-1": 433, "symmetry": "B3", "area_percent_of_strongest": 3, "kinetic_energy_and_motion": "P 76%, Se 20%"}, {"frequency_cm-1": 451, "symmetry": "B2", "area_percent_of_strongest": "<1", "kinetic_energy_and_motion": "P 82%"}, {"frequency_cm-1": 533, "symmetry": "B1", "area_percent_of_strongest": "<1", "kinetic_energy_and_motion": "P 56%, S 41%; stretches P–S"}, {"frequency_cm-1": 543, "symmetry": "B2", "area_percent_of_strongest": "<1", "kinetic_energy_and_motion": "P 57%, S 40%; stretches P–S"}, {"frequency_cm-1": 545, "symmetry": "B3", "area_percent_of_strongest": "<1", "kinetic_energy_and_motion": "P 61%, S 34%; stretches P–S"}], "optical_modes_by_where_symmetry_allows_them": {"Raman": "6A", "Raman and infrared": "9B1 + 9B2 + 9B3"}, "mean_electronic_permittivity": 4.76}, "structure": {"cell": {"a": 5.777, "b": 6.03, "c": 9.221}, "sites": [["Ga", "1a", 0, 0, 0], ["Ga", "1f", 0.5, 0, 0.5], ["P", "1b", 0.5, 0, 0], ["P", "1h", 0.5, 0.5, 0.5], ["Se", "4u", 0.2748, 0.2729, 0.3729], ["S", "4u", 0.2764, 0.1969, 0.8806]], "relaxed_in": "r²SCAN+rVV10", "starting_structure": "a calculated one, made by putting other elements into a structure from the Materials Project or the Crystallography Open Database and relaxing it with the learned potential PET-OMat"}, "ground_state": {"method": "r²SCAN+rVV10", "program": "dft", "energy_above_hull_meV_per_atom": 54, "magnetic_order": "none"}, "notes_on_the_results": {"notes": ["Its lines under 50 cm⁻¹ aren't counted among the strongest, in the shares or in the efficiencies. They lie close to the laser's own line, and their areas go nearly as the inverse square of an unsure frequency. As calculated, and in percent of the strongest line above 50 cm⁻¹, those areas are 26 at 31, 2 at 40 and 2 at 48 cm⁻¹.", "The line at 417 cm⁻¹ is 66% as strong as the strongest, so the calculation's error could make them change places.", "In the vibration at 239 cm⁻¹, with the largest move of an atom taken as 0.1 Å, the first-order changes of length include +0.09 Å for P–Se (2.22 Å long) and +0.05 Å for Ga–Se (2.40 Å long).", "With a least direct gap of only 2.11 eV in r²SCAN+rVV10, the Raman strengths are rough, and in our test a gap of 1.2 eV gave ZnO the wrong strongest line. They grow fast as a gap narrows, so any error in the gap shows in them, and a laser of 2.33 eV that is near the real gap, or above it, gives other strengths, by resonance.", "Polar modes are given at their transverse frequencies, with only the Raman area that is scattered within about 15 cm⁻¹ of those. Their longitudinal and oblique waves scatter at other frequencies, up to 562 cm⁻¹, and are left out of the lines, the total and the shares."]}, "run_times": {"this_property": ["r²SCAN+rVV10 finite-difference Γ-point phonons with their ground state (12 atoms, 75 k-points): 6.1 min on 4 vCPUs (Intel Xeon 6975P-C).", "r²SCAN DFPT permittivity and Born charges with their ground state (12 atoms, 75 k-points, further k-points of its own for the field's response): 62 s on 4 vCPUs (Intel Xeon 6975P-C).", "r²SCAN DFPT Raman tensors and χ⁽²⁾ with their ground state (12 atoms, 48 k-points, further k-points of its own for the field's response): 2.5 min on 16 vCPUs (Intel Xeon).", "Together these used 69 vCPU-minutes."]}}